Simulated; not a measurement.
{"formula": "LaAuSb2", "space_group": "P4/nmm", "property": "the elastic constants, and the bulk, shear and Young's moduli", "method": {"name": "small strains, starting from the crystal as relaxed in MS2", "program": "VASP 6.6.1", "run_in": "MS2", "as_run": ["VASP strained the relaxed crystal, in MS2."], "in_general": "The cell is strained slightly along each independent direction, its atoms are relaxed, and the elastic constants are read from the stresses, in the ground state's own method and magnetic order. The moduli are Hill's means for a dense polycrystal at 0 K. They say how a perfect crystal gives at first, and nothing of when it yields or breaks. Our DFT code, VASP or ABINIT gives the forces and stresses, and our own scripts fit the constants to them. Outside our DFT code they also relax the atoms, and they correct VASP's stress for its cutoff."}, "notes": ["VASP strained the relaxed crystal, in MS2."], "values": {"bulk_modulus_in_GPa": 73, "shear_modulus_in_GPa": 34, "Young's_modulus_in_GPa": 87}, "structure": {"origin_choice": 2, "cell": {"a": 4.429, "c": 10.422}, "sites": [["La", "2c", 0.25, 0.25, 0.2522], ["Au", "2a", 0.75, 0.25, 0], ["Sb", "2b", 0.75, 0.25, 0.5], ["Sb", "2c", 0.25, 0.25, 0.8303]], "relaxed_in": "MS2", "starting_structure": "a measured one from the Crystallography Open Database"}, "notes_on_the_results": {"notes": ["Elastic constants in GPa (atoms relaxed under strains of about 2%, x along a and y in the plane of a and b): C₁₁ = 123, C₁₂ = 54.9, C₁₃ = 54.8, C₃₃ = 89.1, C₄₄ = 34.4, C₆₆ = 47.8.", "A polycrystal, by Hill's mean: bulk modulus 72.8 GPa, shear modulus 33.6 GPa, Young's modulus 87.3 GPa, Poisson's ratio 0.30."]}, "run_times": {"this_calculation": ["The learned potential PET-OMat, finite-difference Hessian to precondition DFT's relaxation, 4 runs (8 atoms): 7 to 9 s each on 4 vCPUs (AMD EPYC), summing to 31 s.", "VASP, MS2 relaxation in a fixed cell for the elastic constants, 4 runs (8 atoms, 1,575 k-points): from 40 min (3 steps) to 2.1 h (5 steps) on 32 vCPUs, summing to 5.2 h.", "Together these used 168 vCPU-hours."]}}